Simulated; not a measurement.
{"formula": "Sr2Y2Bi2P", "space_group": "I4/mmm", "property": "relaxed structure and formation energy", "method": {"name": "r²SCAN+rVV10", "program": "dft"}, "notes": ["A learned potential took the relaxation's first steps, and DFT finished it. No distortion of lower symmetry was looked for, except any that an order of spins or orbitals brings, so the crystal may be unstable against one.", "The values with spin–orbit coupling rest on a further run, with no atom moved. All the others leave it out. In our tests on four compounds of Pb, formation energies lay 0.12 eV per atom below measured enthalpies on average without the coupling, and 0.03 below with it.", "The hull is built from a list of measured and predicted phases of these elements, in the same method. Most of those were relaxed by a learned potential and then loosely by DFT, which in a few left the potential's cell as it was.", "In our tests the cohesive energies of 22 transition metals missed by 0.4 eV per atom on average, and a compound carries its elements' errors in proportion.", "Without spin–orbit coupling, which lowers free atoms of Tl, Pb, Bi and Po, the cohesive energy is too high.", "The states at the Fermi level are averaged over about 0.1 eV.", "Our list of phases has no other structure of this formula, so none was compared."], "values": {"formation_energy_eV_per_atom": -1.204, "energy_above_hull_meV_per_atom": 110, "cohesive_energy_eV_per_atom": 4.23, "band_gap_eV": 0.0, "states_at_fermi_level_per_eV_per_atom": 0.61, "unenhanced_sommerfeld_coefficient_mJ_per_K2_per_mol_of_atoms": 1.45, "density_g_per_cm3": 5.67, "volume_Å3_per_atom": 33.56, "magnetic_order": "none", "formation_energy_with_spin_orbit_eV_per_atom": -1.183, "band_gap_with_spin_orbit_eV": 0.0, "states_at_fermi_level_with_spin_orbit_per_eV_per_atom": 0.61, "dimensions_of_bonding": 3, "is_polar": false, "nearest_neighbours_Å": {"Y–P": 2.62, "Sr–P": 2.98, "Sr–Bi": 3.39}, "neighbours": {"Sr": "1 P at 2.98 Å and 5 Bi (1 at 3.39 and 4 at 3.78 Å)", "Y": "2 P at 2.62 Å (180° apart) and 4 Bi at 3.42 Å", "Bi": "5 Sr (1 at 3.39 and 4 at 3.78 Å) and 4 Y at 3.42 Å", "P": "4 Y at 2.62 Å and 2 Sr at 2.98 Å [PY₄Sr₂ octahedron]"}, "shortest_distances_of_other_pairs_Å": {"Y–Y": 3.7, "Sr–Y": 3.96}, "lowest_mixture_of_other_formulas": [{"formula": "Sr5Bi3", "space_group": "P6_3/mcm", "share_of_atoms": 0.457, "formation_energy_eV_per_atom": -1.096, "structure_is_from": "the Materials Project"}, {"formula": "Y7BiP5", "space_group": "Cmcm", "share_of_atoms": 0.371, "formation_energy_eV_per_atom": -1.661, "structure_is_by_analogy": true}, {"formula": "YBi", "space_group": "Fm-3m", "share_of_atoms": 0.171, "formation_energy_eV_per_atom": -1.141, "structure_is_from": "the Materials Project"}], "energy_above_that_mixture_meV_per_atom": 110}, "structure": {"cell": {"a": 5.236, "c": 17.136}, "sites": [["Sr", "4e", 0, 0, 0.1737], ["Y", "4c", 0, 0.5, 0], ["Bi", "4e", 0, 0, 0.3717], ["P", "2a", 0, 0, 0]], "relaxed_in": "r²SCAN+rVV10", "before_relaxation": {"source": "a calculated one from the Alexandria database", "space_group": "I4/mmm", "cell": {"a": 5.28, "c": 17.293}, "sites": [["Sr", "4e", 0, 0, 0.173], ["Y", "4c", 0, 0.5, 0], ["Bi", "4e", 0, 0, 0.3718], ["P", "2a", 0, 0, 0]]}}, "notes_on_the_results": {"notes": ["The formation energy is relative to fcc Sr (ferromagnetic in r²SCAN+rVV10, unlike the real metal; the moments lower that metal by about 8 meV per Sr atom), hcp Y (ferromagnetic in r²SCAN+rVV10, unlike the real metal; the moments lower that metal by about 40 meV per Y atom), rhombohedral Bi and black P (measured enthalpies usually start from red P or else from white P, which lies higher).", "No lower state came from starting with parallel or opposed spins."], "on_the_method": {"known_error": "On compounds with a large volume per atom in our tests, it missed measured formation enthalpies by 0.06 eV per atom and volumes by 1.7% on average. Its competing phases and elements may have used any of our builds. Put on one zero, their energies agreed within 0.13 meV per atom in nine of ten, but about one magnetic run in fifty ended in another state."}}, "run_times": {"relaxation_and_ground_state": ["The learned potential PET-MAD, first guess at the structure, which DFT may not use (7 atoms): 14 s on 4 vCPUs (Intel Xeon).", "r²SCAN+rVV10 single point, 9 runs: from 6 s (7 atoms, 128 k-points, light settings) to 17 s (14 atoms, 64 k-points, spin-polarised, light settings) on 4 vCPUs (AMD EPYC), summing to 1.8 min.", "r²SCAN+rVV10 single point (14 atoms, 64 k-points, spin-polarised, light settings): 8 s on 16 vCPUs (AMD EPYC).", "r²SCAN+rVV10 relaxation (7 atoms, 147 k-points, 5 steps): 12 s on 4 vCPUs (AMD EPYC).", "r²SCAN+rVV10 single point with band energies (7 atoms, 243 k-points, bands at 111 k-points): 7 s on 16 vCPUs (AMD EPYC).", "r²SCAN+rVV10 single point with density of states (7 atoms, 72 k-points, 576-point k-mesh for the density of states): 12 s on 4 vCPUs (AMD EPYC).", "r²SCAN+rVV10+SOC single point with density of states (7 atoms, 72 k-points, 576-point k-mesh for the density of states): 11 s on 16 vCPUs (AMD EPYC).", "Together these used 17 vCPU-minutes."]}}